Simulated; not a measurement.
{"formula": "YbAg", "space_group": "Pm-3m", "property": "optical response and colour of a metal", "method": {"name": "r²SCAN", "program": "dft", "known_error": "In our tests on 21 metals, its reflectance near 633 nm missed the measured one by 4 percentage points in the median, but by 19 to 28 in copper, TiN and AuAl₂, and in an earlier test by 38 in VN."}, "notes": ["The spectrum is that of independent particles, without local fields or spin–orbit coupling. The free electrons' damping isn't calculated, but taken as 0.1 eV. The transitions between bands are smeared by 0.1 eV, and their lifetimes, which would smooth peaks and dips, are left out.", "A reflectance is a flat surface's at normal incidence, and the colour is that of its mirror reflection in daylight. They and ε are means over polarisations. The film is free-standing and has that mean ε, and the sunlight is AM1.5G. The sphere is far smaller than the wavelength, and a value for a range is a mean over photon energy. The dip is the lowest clear local minimum from 390 to 750 nm, and its place is only rough.", "r²SCAN puts the filled d bands of Ag too high, so any transitions from them begin too low, in a true metal by some tenths of an eV. Correlation, which makes the electrons of a narrow f band heavier, is left out, so the real plasma energies are probably lower. r²SCAN misplaces the f levels of Yb, so the transitions from or to them are unreliable.", "The lowest plasmon is taken as the first energy at which ε₁ rises through zero with an ε₂ under 2, or under 5 if that zero is sharp. The strongest peak of energy loss can lie far higher. Over 8 eV ε₁ often grazes zero, so the plasmon can be many eV wide, and another zero could have counted. Its energy hasn't been tested against measurement.", "The remaining notes are on the crystal's structure and ground state.", "r²SCAN binds trivalent Yb too weakly, by about 0.6 eV for each Yb atom beyond its usual error, and divalent YbCl₂ by 0.4, in our tests against measurement. It also puts Yb's filled 4f levels too high, which narrows the gap of a compound of divalent Yb or closes it."], "caution": "The crystal's structure or ground state is in some doubt; see the notes after the results.", "values": {"unscreened_plasma_energy_of_free_electrons_eV": 5.39, "lowest_plasmon_eV": 11.53, "interband_onset_eV": null, "reflectance_percent": {"450 nm": 56, "550 nm": 55, "633 nm": 54, "650 nm": 57}, "permittivity_at_633_nm": {"ε1": -4.5, "ε2": 7.8}, "dip_in_reflectance": {"wavelength_nm": 600, "reflectance_percent": 49}, "interband_ε2": {"0.5 eV": 96, "0.75 eV": 53, "1 eV": 15, "1.25 eV": 11, "1.5 eV": 7.7, "2 eV": 7.8, "3 eV": 4.6, "5 eV": 3.6}, "plasmonic_quality_−ε1/ε2_at_633_nm": 0.58, "colour_CIELAB": {"L*": 79, "a*": -5, "b*": -2, "C*": 6}, "sunlight_absorbed_by_an_opaque_piece_percent": 31, "daylight_through_a_10_nm_film_percent": 39, "absorption_of_a_small_sphere_in_water_um2_per_um3": {"400 to 700 nm": 38, "700 to 1350 nm": 5.7}, "mean_interband_ε2_from_800_to_2500_nm": 36}, "structure": {"cell": {"a": 3.617}, "sites": [["Yb", "1a", 0, 0, 0], ["Ag", "1b", 0.5, 0.5, 0.5]], "relaxed_in": "r²SCAN", "starting_structure": "a measured one from the Crystallography Open Database"}, "ground_state": {"method": "r²SCAN", "program": "dft", "energy_above_hull_meV_per_atom": 0, "magnetic_order": "none"}, "notes_on_the_results": {"notes": ["The mean ε₁ first rises through zero at 3.82 eV, but with an ε₂ of 4.6 that is too damped to count as a plasmon. With such a loss a zero counts only if its width is under a fifth of its energy, and this one's width is more than that energy. The lowest zero that is sharp, or has little loss, is the plasmon at 11.53 eV.", "Up to 8 eV, the mean ε₂ of the transitions between bands has 5 peaks, of which the lowest in energy and the most prominent are 126 at 0.6 eV, 11 at 2.2 eV, 4.9 at 4.0 eV and 4.5 at 5.4 eV. It is already over 1 at 0.3 eV, the lowest energy that is looked at, so no onset is given. A clear window, in which it stays under 1 just above the plasmon, is looked for only where the plasmon lies under 5 eV.", "Between 0.5 and 5 eV, a small sphere of it in water absorbs with its most prominent peak at 3.24 eV, where its cross-section for each volume is 71 μm² per μm³ and ε is −1.9 + 4.2i. The sphere's plasmon needs ε₁ near −3.5 and a small ε₂.", "The remaining notes are on the crystal's structure and ground state.", "Spin–orbit coupling takes the ground state's density of states at the Fermi level from 1.02 to 1.82 per eV per atom. So large a change may come from a sharp peak, and is then unreliable."]}, "run_times": {"this_property": ["r²SCAN single point with independent-particle optics (2 atoms, 1,372 k-points, 20 empty bands): 57 s on 4 vCPUs (AMD EPYC)."]}}